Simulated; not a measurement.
{"formula": "Ag3CuCl8", "space_group": "C2/m", "property": "band gap", "method": {"name": "HSE06, without phonons or spin–orbit coupling", "program": "dft", "known_error": "In our tests on 44 magnetic insulators of 3d metals, HSE06 missed the measured gap, mostly an edge of absorption, by 0.7 eV on average, and was usually too wide."}, "notes": ["Whether the gap is direct is judged in the zone of the magnetic cell, which is twice as large as the crystal's primitive cell and folds its bands.", "HSE06 can hold up moments and open a false gap in a compound of more than divalent copper that is really a metal.", "The remaining notes are on the crystal's structure and ground state.", "r²SCAN binds monovalent Cu in halides too weakly against divalent Cu and the metal, by 0.3 to 0.5 eV for each Cu atom in our tests against measurement. So it makes the real CuCl, CuBr and CuI unstable, and halides with less Cu too stable.", "A non-collinear magnetic order, of which none was calculated, may be lower.", "r²SCAN+rVV10 can choose the wrong magnetic order, or give one to a crystal that really has none."], "caution": "The crystal's structure or ground state is in some doubt; see the notes after the results.", "values": {"band_gap_eV": 1.49, "gap_type": "indirect", "least_direct_gap_eV": 1.53, "sizes_of_the_largest_moments_within_atomic_spheres_μB": {"Cu": 0.66, "Ag": 0.41, "Cl": 0.24}}, "structure": {"cell": {"a": 13.231, "b": 6.984, "c": 6.75, "beta": 116.14}, "sites": [["Ag", "2a", 0, 0, 0], ["Ag", "4f", 0.25, 0.25, 0.5], ["Cu", "2b", 0, 0.5, 0], ["Cl", "4i", 0.2517, 0, 0.2471], ["Cl", "4i", 0.2477, 0, 0.7532], ["Cl", "8j", -0.0051, 0.2683, 0.2336]], "relaxed_in": "r²SCAN+rVV10", "starting_structure": "a calculated one from the Alexandria database"}, "ground_state": {"method": "r²SCAN+rVV10", "program": "dft", "energy_above_hull_meV_per_atom": 8, "band_gap_eV": 0.48, "magnetic_order": "antiferromagnetic"}, "notes_on_the_results": {"notes": ["The remaining notes are on the crystal's structure and ground state.", "In its magnetic order, a distortion shifts atoms by up to 0.01 Å, which is averaged out in the structure that is given."]}, "run_times": {"this_property": ["HSE06 single point with band energies (24 atoms, 18 k-points, bands at 9 k-points, spin-polarised): 2.4 min on 32 vCPUs (Intel Xeon)."]}}